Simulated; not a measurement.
{"formula": "Tl2NpPuS4", "space_group": "P2/m", "property": "effective masses", "method": {"name": "r²SCAN+rVV10 without spin–orbit coupling or phonons, as the bare bands' conductivity masses, averaged over each edge's carriers at 300 K", "program": "The DFT code and BoltzTraP2 26.3.1", "known_error": "We have no test on magnets or on bands as narrow as its electrons', whose masses depend strongly on the functional, and whose real carriers often hop as small polarons."}, "notes": ["A carrier's mass is the harmonic mean over directions.", "The distance to the next band is the least at one k-point, among the states within 0.1 eV of the edge.", "The moments are held in their order, which a real crystal may have lost at 300 K. Another order, even of nearly the same energy, can halve or double a heavy mass.", "Values are capped at 50 mₑ. A heavier mass is only rough, and the interpolation's noise can make it far too light.", "In reality an actinide's 5f bands are much changed by spin–orbit coupling and by correlation, which are left out, so the figures for any edge that is made of them are only a rough guide.", "The remaining notes are on the crystal's structure and ground state.", "A partly filled 5f shell has several states in r²SCAN, and a calculation can end in one that is up to 0.1 eV per atom above the lowest, with another gap and another ranking of the magnetic orders.", "The ground state's moments on neptunium and plutonium are the spins alone, without the orbital moments that spin–orbit coupling brings. The real moments on neptunium and plutonium, and their order, may be quite different, or they may vanish.", "r²SCAN puts the filled 5f levels of neptunium and plutonium too high and the empty ones too low, so the real gap may be much wider than r²SCAN's.", "The ground state's two gaps alone don't show whether spin–orbit coupling has inverted the bands.", "With spin–orbit coupling a gap in r²SCAN+rVV10 is usually too narrow, unless the bands are inverted, so it needn't be nearer the real one than the gap without.", "r²SCAN+rVV10 can choose the wrong magnetic order, or give one to a crystal that really has none."], "caution": "Some of these results are doubtful; see the notes after them.", "values": {"electron_mass_mₑ": 11, "electron_masses_by_direction_mₑ": {"along b": 4.5, "along a": 20, "normal to the ab plane": "over 50"}, "electron_density_of_states_mass_mₑ": 8.2, "effective_density_of_conduction_states_at_300_K_per_cm3": 5.9e+20, "distance_to_the_next_conduction_band_of_its_spin_eV": 0.06, "hole_mass_mₑ": 1.1, "hole_masses_by_direction_mₑ": {"along b": 0.39, "along a": 3.7, "normal to the ab plane": "over 50"}, "hole_density_of_states_mass_mₑ": 2.1, "effective_density_of_valence_states_at_300_K_per_cm3": 7.5e+19, "distance_to_the_next_valence_band_of_its_spin_eV": 0.29}, "structure": {"cell": {"a": 7.09, "b": 4.128, "c": 7.763, "beta": 107.96}, "sites": [["Tl", "1a", 0, 0, 0], ["Tl", "1e", 0.5, 0.5, 0], ["Np", "1f", 0, 0.5, 0.5], ["Pu", "1g", 0.5, 0, 0.5], ["S", "2m", 0.2349, 0, 0.7027], ["S", "2n", 0.2656, 0.5, 0.298]], "relaxed_in": "r²SCAN+rVV10", "starting_structure": "a calculated one from the Alexandria database"}, "ground_state": {"method": "r²SCAN+rVV10", "program": "dft", "energy_above_hull_meV_per_atom": 0, "magnetic_order": "antiferromagnetic", "kind_of_order_is_decided_in_this_method": false}, "notes_on_the_results": {"notes": ["Spin–orbit coupling, which is left out, takes much of r²SCAN+rVV10's gap, so the real masses may be far from these, and even several times lighter.", "Electrons: 4.47 mₑ along b, 20.4 along a and 640 normal to the ab plane, with a harmonic mean of 10.9. Their density-of-states mass, with all bands and valleys, is 8.17 mₑ. At the edge's own wavevector, the next band of its spin lies 0.07 eV higher. Among the states within 0.1 eV of the edge, that vertical distance falls to about 0.06 eV.", "Holes: 0.39 mₑ along b, 3.74 along a and 6200 normal to the ab plane, with a harmonic mean of 1.05. Their density-of-states mass, with all bands and valleys, is 2.07 mₑ. At the edge's own wavevector, the next band of its spin lies 0.39 eV lower. Among the states within 0.1 eV of the edge, that vertical distance falls to about 0.29 eV.", "The gap of these bands, 0.29 eV, is well under HSE06's, 1.79, so their edges may be other states than the real ones, or have other shapes.", "The magnetic cell is twice as large as the crystal's primitive cell. That folds the bands, so the next band can be the same one, brought from another wavevector.", "The remaining notes are on the crystal's structure and ground state.", "The magnetic order is undecided, since the lowest states are too close to rank with confidence."]}, "run_times": {"this_property": ["r²SCAN+rVV10 single point with band energies, 5 runs (16 atoms, 100 k-points, spin-polarised): from 5.1 min (bands at 250 k-points) to 9.6 min (bands at 39 k-points) on 16 vCPUs, summing to 33 min.", "BoltzTraP2, band interpolation and Boltzmann transport (16 atoms, 10 bands, 523 irreducible k-points): 8 s on 4 vCPUs (AMD EPYC).", "Together these used 8.7 vCPU-hours."]}}